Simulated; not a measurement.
{"formula": "Cs2BeSiS4", "space_group": "Fddd", "property": "refractive index and optical absorption", "method": {"name": "r²SCAN+rVV10 by independent particles, moved to HSE06's gap, without excitons, local fields, phonons or spin–orbit coupling", "program": "dft", "known_error": "In our tests on 54 crystals with direct gaps over 1.2 eV, it missed the refractive index measured below the gap by 3% on average, while Abbe numbers were about a quarter too high, and absorption near the edge was often only half the measured."}, "notes": ["The remaining notes are on the crystal's structure and ground state.", "The gap in r²SCAN+rVV10 is typically 20 to 30% too narrow, by our tests."], "structure": {"origin_choice": 2, "cell": {"a": 5.476, "b": 13.379, "c": 24.39}, "sites": [["Cs", "16g", 0.125, 0.125, 0.3013], ["Be", "8a", 0.125, 0.125, 0.125], ["Si", "8b", 0.125, 0.125, 0.625], ["S", "32h", 0.1236, 0.2891, 0.8277]], "relaxed_in": "r²SCAN+rVV10", "starting_structure": "a calculated one from the Alexandria database"}, "values": {"refractive_index_at_long_wavelengths": 1.94, "electronic_permittivity": 3.76, "refractive_index_at_589_nm": 1.99, "refractive_index_at_589_nm_by_polarisation": {"along a": 2.04, "along b": 1.96, "along c": 1.95}, "birefringence_at_long_wavelengths": 0.084, "birefringence_at_589_nm": 0.092, "abbe_number": 29, "onset_of_direct_absorption_at_1_per_μm_eV": 4.93, "onset_above_band_gap_eV": 0.51, "onset_of_direct_absorption_at_10_per_μm_eV": 5.44, "direct_absorption_at_589_nm_per_μm": 0, "efficiency_of_an_ideal_solar_cell_0.5_μm_thick_by_direct_absorption_percent": 0.0}, "ground_state": {"method": "r²SCAN+rVV10", "program": "dft", "energy_above_hull_meV_per_atom": 8, "magnetic_order": "none"}, "notes_on_the_results": {"notes": ["Every transition is moved up by 0.68 eV, which makes the least direct gap 4.66 eV, as in HSE06. The band gap in HSE06 is 4.42 eV, and without phonons nothing is absorbed between the two.", "The transition across r²SCAN+rVV10's least direct gap, at Γ, is forbidden or nearly so: its Kane energy 2|p|²/m is under 0.01 eV. The first transition at that point whose mean Kane energy is 1 eV or more lies 0.78 eV higher.", "The polarisations' onsets lie close together: their spread, from where one reaches 1 per μm to where all do, is 0.04 eV.", "Up to 12 eV, the mean ε₂, smoothed by 0.1 eV, has peaks of 6.3 at 7.5 eV and 7.7 at 8.3 eV.", "The onsets share the error of HSE06's gap. In our tests on crystals other than halides to which it gave 4 to 6 eV, HSE06 missed 14 measured band gaps by 0.4 eV on average, nearly always too narrow, and 28 edges of absorption by as much, either way.", "The remaining notes are on the crystal's structure and ground state.", "The crystal lies 8 meV per atom above another structure of this formula, one from our own calculations in space group Fddd too but with its atoms arranged differently."]}, "run_times": {"this_property": ["HSE06 single point with band energies (16 atoms, 15 k-points, bands at 7 k-points): 36 s on 16 vCPUs (Intel Xeon).", "r²SCAN+rVV10 single point with independent-particle optics (16 atoms, 48 k-points, 24-point k-mesh for the optics, 128 bands, k·p interpolation between the k-points): 1.7 min on 4 vCPUs (Intel Xeon).", "r²SCAN+rVV10 single point with independent-particle optics (16 atoms, 48 k-points, 1 k-point for the optics, 39 empty bands): 53 s on 4 vCPUs (Intel Xeon).", "Together these used 20 vCPU-minutes."]}}